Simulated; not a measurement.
{"formula": "GeTe2", "space_group": "Fdd2", "property": "relaxed structure and formation energy", "method": {"name": "r²SCAN+rVV10", "program": "dft"}, "notes": ["A learned potential took the relaxation's first steps, and DFT finished it. No distortion of lower symmetry was looked for, except any that an order of spins or orbitals brings, so the crystal may be unstable against one.", "The values with spin–orbit coupling rest on a further run, with no atom moved. All the others leave it out.", "The hull is built from a list of measured and predicted phases of these elements, in the same method. Most of those were relaxed by a learned potential and then loosely by DFT, which in a few left the potential's cell as it was.", "A label such as Ge1 counts that element's sites, in the structure's order.", "The formation energy is relative to diamond Ge and trigonal Te.", "Without spin–orbit coupling, a narrow gap in r²SCAN+rVV10 of a compound of Sb, Te, Hg or Tl can be too wide as well as too narrow.", "With spin–orbit coupling a gap in r²SCAN+rVV10 is usually too narrow, so it needn't be nearer the real one than the gap without."], "caution": "Some of these results are doubtful; see the notes after them.", "structure": {"cell": {"a": 13.406, "b": 25.673, "c": 7.635}, "sites": [["Ge", "8a", 0, 0, 0], ["Ge", "16b", 0.129, 0.1108, 0.2641], ["Te", "16b", 0.0499, 0.426, 0.2836], ["Te", "16b", 0.0563, 0.3713, 0.8322], ["Te", "16b", 0.0809, 0.2678, 0.4065]], "relaxed_in": "r²SCAN+rVV10", "before_relaxation": {"source": "a guess, made by putting other elements into another crystal's structure, and relaxing or resizing it with learned potentials", "space_group": "Fdd2", "cell": {"a": 13.436, "b": 25.802, "c": 7.956}, "sites": [["Ge", "8a", 0, 0, 0], ["Ge", "16b", 0.125, 0.1116, 0.2612], ["Te", "16b", 0.0513, 0.4263, 0.2922], ["Te", "16b", 0.0614, 0.3714, 0.8191], ["Te", "16b", 0.084, 0.2692, 0.4053]]}}, "values": {"formation_energy_eV_per_atom": -0.006, "energy_above_hull_meV_per_atom": 40, "cohesive_energy_eV_per_atom": 3.03, "band_gap_eV": 0.8, "gap_is_direct": false, "least_direct_gap_eV": 0.88, "density_g_per_cm3": 4.97, "volume_Å3_per_atom": 36.49, "magnetic_order": "none", "formation_energy_with_spin_orbit_eV_per_atom": -0.005, "band_gap_with_spin_orbit_eV": 0.67, "least_direct_gap_with_spin_orbit_eV": 0.67, "dimensions_of_bonding": 3, "is_polar": true, "nearest_neighbours_Å": {"Ge–Te": 2.58}, "neighbours": {"Ge1": "4 Te (2 at 2.60 and 2 at 2.61 Å) [GeTe₄ tetrahedron, angles 101 to 125°]", "Ge2": "4 Te (2 at 2.58, 1 at 2.59 and 1 at 2.61 Å) [GeTe₄ tetrahedron, angles 97 to 116°]", "Te1": "2 Ge at 2.61 Å (98° apart)", "Te2": "2 Ge at 2.58 and 2.59 Å (99° apart)", "Te3": "2 Ge at 2.58 and 2.60 Å (97° apart)"}, "shortest_distances_of_other_pairs_Å": {"Ge–Ge": 3.89}, "lowest_mixture_of_other_formulas": [{"formula": "GeTe", "space_group": "R-3m", "share_of_atoms": 0.667, "formation_energy_eV_per_atom": -0.069, "structure_is_from": "Alexandria"}, {"formula": "Te", "share_of_atoms": 0.333}], "energy_above_that_mixture_meV_per_atom": 40}, "measured": ["Measured on GeTe2 (phase not stated): optical gap 0.82 eV (film, annealed at 100 °C, partly crystallised, Tauc plot).", "Measured on GeTe2 (cubic): optical gap 0.7 eV (film, annealed at 200 °C, crystallised, some Te-Te bonds, Tauc plot)."], "notes_on_the_results": {"notes": ["Through its 4 Te, each Ge shares corners with 4 Ge (Ge–Te–Ge 97 to 99°).", "Another structure of this formula, one built by analogy with a form of GeSe₂, in space group I-42d, lies 15 meV per atom below the crystal. That structure has a formation energy of −0.021 eV per atom and 34.0 Å³ per atom, and is listed with 6 atoms in its primitive cell. On its own mesh of k-points, that structure's gap is 0.4 eV in r²SCAN+rVV10 (a full calculation, which looks between those k-points, may find it up to 1 eV narrower, or closed).", "No moments survive from a start with parallel spins.", "The band gap is indirect, from a point near k = (1, 1, 0.17) to a point near k = (0, 0, 0.11). The least direct gap lies at Γ. Here k is in the reciprocal axes of the conventional cell.", "Its band edges weren't searched for again with spin–orbit coupling, so its gap with that may be too wide."], "on_the_method": {"known_error": "On compounds with a large volume per atom in our tests, it missed measured formation enthalpies by 0.06 eV per atom and volumes by 1.7% on average. Its competing phases and elements may have used any of our builds. Put on one zero, their energies agreed within 0.13 meV per atom in nine of ten, but about one magnetic run in fifty ended in another state."}}, "run_times": {"relaxation_and_ground_state": ["The learned potential PET-MAD, first guess at the structure, which DFT may not use (18 atoms): 11 s on 4 vCPUs (AMD EPYC).", "r²SCAN+rVV10 single point, 2 runs (18 atoms): 22 s (20 k-points) and 37 s (15 k-points, spin-polarised) on 4 vCPUs (AMD EPYC).", "r²SCAN+rVV10 relaxation, 2 runs (18 atoms): 21 s (75 k-points, 2 steps) and 30 s (32 k-points, 8 steps) on 16 vCPUs (AMD EPYC).", "r²SCAN+rVV10 single point with band energies, 2 runs (18 atoms, 48 k-points): 24 s (bands at 20 k-points) and 32 s (bands at 45 k-points) on 16 vCPUs (AMD EPYC).", "r²SCAN+rVV10+SOC single point with band energies (18 atoms, 20 k-points, bands at 12 k-points): 41 s on 16 vCPUs (AMD EPYC).", "Together these used 44 vCPU-minutes."]}}